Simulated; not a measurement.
{"formula": "Cs2TiO3", "space_group": "Cmcm", "property": "relaxed structure and formation energy", "method": {"name": "r²SCAN", "program": "dft", "known_error": "On oxides and halides in our tests, it missed measured formation enthalpies by 0.07 eV per atom and volumes by 1% on average. Its competing phases and elements may have used any of our builds. Put on one zero, their energies agreed within 0.13 meV per atom in nine of ten, but about one magnetic run in fifty ended in another state."}, "notes": ["A learned potential took the relaxation's first steps, and DFT finished it. No distortion of lower symmetry was looked for, except any that an order of spins or orbitals brings, so the crystal may be unstable against one.", "The hull is built from a list of measured and predicted phases of these elements, in the same method. Most of those were relaxed by a learned potential and then loosely by DFT, which in a few left the potential's cell as it was.", "In our tests the cohesive energies of 22 transition metals missed by 0.4 eV per atom on average, and a compound carries its elements' errors in proportion.", "A label such as O1 counts that element's sites, in the structure's order.", "The formation energy is relative to bcc Cs, ω-Ti (lower in r²SCAN than its usual form) and O₂ molecules.", "In a wide-gap oxide of Ti, V, Nb, Ta, Mo or W, the gap in r²SCAN is typically 0 to 15% below the measured edge of absorption, by our tests."], "values": {"formation_energy_eV_per_atom": -2.605, "energy_above_hull_meV_per_atom": 13, "cohesive_energy_eV_per_atom": 5.03, "band_gap_eV": 3.98, "gap_is_direct": true, "least_direct_gap_eV": 3.98, "density_g_per_cm3": 4.28, "volume_Å3_per_atom": 23.41, "magnetic_order": "none", "dimensions_of_bonding": 3, "is_polar": false, "nearest_neighbours_Å": {"Ti–O": 1.77, "Cs–O": 2.94}, "neighbours": {"Cs": "6 O at 2.94 to 3.30 Å", "Ti": "4 O (2 at 1.77 and 2 at 1.89 Å) [TiO₄ tetrahedron]", "O1": "2 Ti at 1.89 Å (180° apart) and 4 Cs at 3.30 Å", "O2": "1 Ti at 1.77 Å and 4 Cs (1 at 2.94, 1 at 3.02 and 2 at 3.13 Å)"}, "shortest_distances_of_other_pairs_Å": {"Ti–Ti": 3.78, "Cs–Ti": 3.8, "Cs–Cs": 3.98}, "lowest_mixture_of_other_formulas": [{"formula": "Cs6Ti2O7", "space_group": "P2_1/c", "share_of_atoms": 0.625, "formation_energy_eV_per_atom": -2.397, "structure_is_from": "the Materials Project"}, {"formula": "Cs2Ti2O5", "space_group": "C2/m", "share_of_atoms": 0.375, "formation_energy_eV_per_atom": -2.9, "structure_is_by_analogy": true}], "energy_above_that_mixture_meV_per_atom": -20}, "structure": {"cell": {"a": 12.814, "b": 7.115, "c": 6.162}, "sites": [["Cs", "8g", 0.1553, 0.3011, 0.25], ["Ti", "4c", 0, 0.8464, 0.25], ["O", "4a", 0, 0, 0], ["O", "8g", 0.1146, 0.708, 0.25]], "relaxed_in": "r²SCAN", "before_relaxation": {"source": "a calculated one from the Alexandria database", "space_group": "Cmcm", "cell": {"a": 12.904, "b": 7.235, "c": 6.227}, "sites": [["Cs", "8g", 0.1546, 0.3039, 0.25], ["Ti", "4c", 0, 0.8479, 0.25], ["O", "4a", 0, 0, 0], ["O", "8g", 0.1146, 0.7094, 0.25]]}}, "notes_on_the_results": {"notes": ["Through its 4 O, Ti shares corners with 2 Ti (Ti–O–Ti 180°). That count leaves out Cs.", "The crystal lies 13 meV per atom above another structure of this formula, one built by analogy with a form of Rb₂TiO₃, in space group Cmce. That structure has a formation energy of −2.618 eV per atom and 22.8 Å³ per atom, and is listed with 24 atoms in its primitive cell. On its own mesh of k-points, that structure's gap is 4.4 eV in r²SCAN.", "No moments survive from a start with parallel spins.", "The band gap is direct, at the zone-boundary point k = (1, 0, 0). Here k is in the reciprocal axes of the conventional cell."]}, "run_times": {"relaxation_and_ground_state": ["The learned potential PET-MAD, first guess at the structure, which DFT may not use (12 atoms): 19 s on 4 vCPUs (Intel Xeon).", "r²SCAN single point, 2 runs (12 atoms): 17 s (36 k-points, spin-polarised) and 29 s (144 k-points) on 4 vCPUs (Intel Xeon).", "r²SCAN relaxation (12 atoms, 36 k-points, 5 steps): 16 s on 4 vCPUs (Intel Xeon).", "r²SCAN single point with band energies, 2 runs (12 atoms, 36 k-points): 9 s (bands at 4 k-points) and 25 s (bands at 63 k-points) on 4 vCPUs (Intel Xeon).", "Together these used 7.7 vCPU-minutes."]}}